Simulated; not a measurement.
{"formula": "Mo2CrFe3", "space_group": "R-3m", "property": "altermagnetism and spin splitting", "method": {"name": "r²SCAN", "program": "dft", "known_error": "Its classing of a given order agreed with a second analysis for all 137 antiferromagnets in our tests, so it is as sure as the calculated order and structure."}, "notes": ["In the calculated order, spins are opposed in half of the Cr–Fe pairs at 2.40 Å. The real crystal's pattern can be another.", "The remaining notes are on the crystal's structure and ground state.", "r²SCAN puts the magnetic metals Cr, Fe and Co too low in energy beside many of their compounds, so one that has been made can seem unstable, most of all where that element is among its competing phases.", "r²SCAN can give a metal moments that are too large, or that the real one lacks, and can choose the wrong order."], "caution": "The crystal's structure or ground state is in some doubt; see the notes after the results.", "structure": {"cell": {"a": 4.766, "c": 11.776}, "sites": [["Mo", "6c", 0, 0, 0.3741], ["Cr", "3a", 0, 0, 0], ["Fe", "9d", 0.5, 0, 0.5]], "relaxed_in": "r²SCAN", "starting_structure": "a calculated one from the Alexandria database"}, "values": {"is_altermagnet": false, "largest_spin_moment_within_a_sphere_μB": 2.4}, "ground_state": {"method": "r²SCAN", "program": "dft", "energy_above_hull_meV_per_atom": 199, "magnetic_order": "antiferromagnetic", "kind_of_order_is_decided_in_this_method": false}, "notes_on_the_results": {"notes": ["It isn't an altermagnet, since a translation takes one spin's atoms to the other's, which makes the two spins' bands the same at every k-point. None of the orders that were searched is one.", "The remaining notes are on the crystal's structure and ground state.", "The magnetic order is undecided, since the lowest states are too close to rank with confidence.", "In its magnetic order, a distortion shifts atoms by up to 0.08 Å, which is averaged out in the structure that is given."]}}